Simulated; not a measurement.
{"formula": "MgHfZrPd", "space_group": "P4mm", "property": "surface energy and work function", "of": {"face": "(0 0 1)", "terminations": ["Mg, with Pd at 1.57 Å beneath it as cut", "Zr, with Hf at 2.05 Å beneath it as cut"]}, "method": {"name": "r²SCAN on a slab", "program": "dft", "known_error": "In our r²SCAN tests, work functions were 0.2 eV too low on average and up to 0.7 (37 faces of 16 crystals), and five elements' mean surface energies within 21% of measurement; compounds' are untested."}, "notes": ["The surface stress is rough: in our test on one face of a metal, it went from 0.8 to 1.9 N/m with the mesh and the thickness.", "The cut breaks 37.5 Mg–Zr (3.22 Å) bonds per nm², for the two new faces together.", "The slab's two sides differ, so its energy and stress are their means, and any pair of numbers is in the order of the terminations.", "The slab is bare and stoichiometric. A learned potential (PET-OMat) chose its cut and starting positions, from which r²SCAN relaxed it, with its middle held. A reconstruction may have been missed, and no other thickness was tried.", "The values leave out spin–orbit coupling."], "values": {"mean_surface_energy_J_per_m2": 1.14, "work_function_eV": [3.15, 3.66], "mean_tensile_surface_stress_averaged_over_directions_N_per_m": 1.1, "outer_atoms_move_out_from_slab_middle_A": [{"Mg": -0.01}, {"Zr": -0.07}]}, "structure": {"cell": {"a": 3.267, "c": 7.467}, "sites": [["Mg", "1a", 0, 0, 0], ["Hf", "1a", 0, 0, 0.4246], ["Zr", "1b", 0.5, 0.5, 0.6997], ["Pd", "1b", 0.5, 0.5, 0.21]], "relaxed_in": "r²SCAN", "starting_structure": "a calculated one from the Alexandria database", "slab": {"atoms": 8, "thickness_A": 14.9, "surface_cell": {"a": 3.27, "b": 3.27, "gamma": 90.0}}}, "ground_state": {"method": "r²SCAN", "program": "dft", "energy_above_hull_meV_per_atom": 0, "magnetic_order": "none"}, "run_times": {"this_property": ["The learned potential PET-OMat, first guess at the structure, which DFT may not use (4 atoms): 9 s on 4 vCPUs (AMD EPYC).", "The learned potential PET-OMat, screening and relaxations of candidate slabs, 3 runs (at most 112 atoms): from 36 s (1 face) to 2.4 min (14 faces) on 16 vCPUs (AMD EPYC), summing to 3.8 min.", "r²SCAN relaxation in a fixed cell (8 atoms, 144 k-points, cell with vacuum, 4 steps): 69 s on 4 vCPUs (Intel Xeon).", "r²SCAN relaxation in a fixed cell, 4 runs (cell with vacuum): from 37 s (20 atoms, 60 k-points, 6 steps) to 75 s (40 atoms, 36 k-points, 5 steps) on 16 vCPUs (AMD EPYC), summing to 3.9 min.", "r²SCAN single point, 6 runs: from 40 s (4 atoms, 2,601 k-points) to 3.9 min (8 atoms, 1,496 k-points) on 4 vCPUs (Intel Xeon), summing to 12 min.", "r²SCAN single point, 4 runs (cell with vacuum): from 52 s (20 atoms, 119 k-points) to 4.1 min (40 atoms, 68 k-points) on 16 vCPUs, summing to 8.1 min.", "Together these used 5.1 vCPU-hours.", "These runs were for 5 cuts of its faces together."]}}